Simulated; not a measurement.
{"formula": "Ca3La3Si4", "space_group": "Amm2", "property": "orbital make-up of the electronic states", "method": {"name": "r²SCAN, with Löwdin's projections of the states", "program": "our DFT code", "known_error": "In our tests on 61 crystals, our DFT code and VASP agreed within 0.05 eV on a centre and 1 point on a share nine times in ten, but another choice of orbitals often changes a share by 10 to 60% of itself, and typically moves a centre by 0.1 eV, or by 0.3 for an early metal's d and 0.7 for a metal's p."}, "notes": ["Our DFT code projects the states on free atoms' orbitals, made orthogonal by Löwdin's method, and our own script averages over energy, so counts and shares are approximate.", "A shell's centre is the mean energy of the middle 80% of its filled states, over all its element's atoms, and its marks are the means around their 10% and 90% points. Its count includes its share of the bonds, so a formally empty shell has one too.", "Energies are from the Fermi level, and states are counted down to −12 eV, or −17 for La 5d and Si 3p. A shell may have gaps between its marks, so its centre is a mean and needn't be a level. Weight in a distant band can pull a mark far out, and the centre too.", "Densities of states are of both spins, and are converged to about 5%, except beside narrow peaks and in dips. Those at the Fermi level are averaged over about 0.1 eV, so beside a steep edge they take in its tail.", "The rest of the states lies in shells that aren't named, such as most elements' outer s, or in no orbital, as between the atoms. Most metals' empty p shells aren't projected on, so their neighbours' counts and shares take in part of that weight.", "The empty d shell of Ca is projected on for the shares, and not for the counts.", "The d shells of Ca and La are wide enough to take in part of the neighbours' states, so their weight in the filled states and at the Fermi level can be too high.", "The f shell of La is empty in the free atom, so its count is mixed in from other states, and its weight in the filled states and at the Fermi level depends much on the projection."], "structure": {"cell": {"a": 4.535, "b": 10.972, "c": 11.002}, "sites": [["Ca", "2a", 0, 0, 0], ["Ca", "4e", 0.5, 0.2472, 0.0731], ["La", "2a", 0, 0, 0.6498], ["La", "4d", 0, 0.1771, 0.3234], ["Si", "2b", 0.5, 0, 0.2144], ["Si", "2b", 0.5, 0, 0.4342], ["Si", "4e", 0.5, 0.1107, 0.8228]], "relaxed_in": "r²SCAN", "starting_structure": "a calculated one from the Alexandria database"}, "values": {"filled_shells": {"La 5d": {"electrons_per_atom": 2.3, "centre_eV": -1.52, "lower_mark_eV": -5.6, "upper_mark_eV": -0.3}, "La 4f": {"electrons_per_atom": 0.1, "centre_eV": -1.08, "lower_mark_eV": -3.8, "upper_mark_eV": -0.2}, "Si 3p": {"electrons_per_atom": 3.4, "centre_eV": -1.79, "lower_mark_eV": -4.2, "upper_mark_eV": -0.5}}, "states_at_the_fermi_level_per_eV_per_atom": 0.45, "mean_states_per_eV_per_atom_in_ranges_from_the_fermi_level": {"−1.5 to 0 eV": 0.77, "−0.3 to 0 eV": 0.61, "0 to 0.3 eV": 0.35, "0 to 1.5 eV": 0.6}, "shares_at_the_fermi_level_percent": {"La 5d": 39, "Si 3p": 21, "Ca 3d": 20, "La 4f": 4, "the rest": 16}, "states_at_the_fermi_level_per_eV_per_atom_of_its_element": {"Ca 3d": 0.3, "La 5d": 0.58, "La 4f": 0.057, "Si 3p": 0.23}}, "ground_state": {"method": "r²SCAN", "program": "our DFT code", "energy_above_hull_meV_per_atom": 27, "magnetic_order": "none"}, "notes_on_the_results": {"notes": ["Within 1.5 eV of the Fermi level the density of states, per eV and atom and averaged over about 0.1 eV, is highest (1.11) at +1.35 eV. Within 1.5 eV of the Fermi level it is lowest (0.23) at +0.45 eV."]}, "run_times": {"this_property": ["Our DFT code, r²SCAN single point with density of states, 2 runs (10 atoms, 200 k-points, 1,215-point k-mesh for the density of states): 47 to 51 s each on 16 vCPUs (AMD EPYC).", "Of these, the runs added for the analysis of the shells (methods run: r²SCAN) used 14 vCPU-minutes.", "Of these, the runs added for the analysis of the Fermi level (methods run: r²SCAN) used 13 vCPU-minutes.", "A calculation may also rest on runs that weren't added for it."]}}